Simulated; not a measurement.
{"formula": "Y2Ti4Co3N3", "space_group": "C2/c", "property": "orbital make-up of the electronic states", "method": {"name": "r²SCAN, with Löwdin's projections of the states", "program": "our DFT code", "known_error": "In our tests on 61 crystals, our DFT code and VASP agreed within 0.05 eV on a centre and 1 point on a share nine times in ten, but another choice of orbitals often changes a share by 10 to 60% of itself, and typically moves a centre by 0.1 eV, or by 0.3 for an early metal's d and 0.7 for a metal's p."}, "notes": ["Our DFT code projects the states on free atoms' orbitals, made orthogonal by Löwdin's method, and our own script averages over energy, so counts and shares are approximate.", "A shell's centre is the mean energy of the middle 80% of its filled states, over all its element's atoms, and its marks are the means around their 10% and 90% points. Its count includes its share of the bonds, so a formally empty shell has one too.", "What a shell has below the lowest energy that is counted, as in the 2s bands of N, O and F, is left out, so its count can be short.", "Energies are from the Fermi level, and states are counted down to −12 eV. A shell may have gaps between its marks, so its centre is a mean and needn't be a level. Weight in a distant band can pull a mark far out, and the centre too.", "Densities of states are of both spins, and are converged to about 5%, except beside narrow peaks and in dips. Those at the Fermi level are averaged over about 0.1 eV, so beside a steep edge they take in its tail.", "The rest of the states lies in shells that aren't named, such as most elements' outer s, or in no orbital, as between the atoms. Most metals' empty p shells aren't projected on, so their neighbours' counts and shares take in part of that weight.", "The d shell of Y is wide enough to take in part of the neighbours' states, so its weight in the filled states and at the Fermi level can be too high.", "The remaining notes are on the crystal's structure and ground state.", "r²SCAN can give a metal moments that are too large, or that the real one lacks, and can choose the wrong order.", "r²SCAN puts the magnetic metals Cr, Fe and Co too low in energy beside many of their compounds, so this crystal's energy above the hull may be too high."], "values": {"filled_shells": {"Y 4d": {"electrons_per_atom": 2.1, "centre_eV": -2.65, "lower_mark_eV": -5.6, "upper_mark_eV": -0.4}, "Ti 3d": {"electrons_per_atom": 2.7, "centre_eV": -2.55, "lower_mark_eV": -5.4, "upper_mark_eV": -0.4}, "Co 3d": {"electrons_per_atom": 7.8, "centre_eV": -2.26, "lower_mark_eV": -3.4, "upper_mark_eV": -0.9}, "N 2p": {"electrons_per_atom": 4.1, "centre_eV": -4.88, "lower_mark_eV": -6.0, "upper_mark_eV": -3.5}}, "states_at_the_fermi_level_per_eV_per_atom": 0.65, "mean_states_per_eV_per_atom_in_ranges_from_the_fermi_level": {"−1.5 to 0 eV": 0.68, "−0.3 to 0 eV": 0.61, "0 to 0.3 eV": 0.66, "0 to 1.5 eV": 0.72}, "shares_at_the_fermi_level_percent": {"Ti 3d": 38, "Co 3d": 32, "Y 4d": 13, "N 2p": 3, "the rest": 14}, "states_at_the_fermi_level_per_eV_per_atom_of_its_element": {"Y 4d": 0.5, "Ti 3d": 0.74, "Co 3d": 0.83, "N 2p": 0.087}}, "structure": {"cell": {"a": 9.209, "b": 5.348, "c": 13.293, "beta": 103.7}, "sites": [["Y", "8f", 0.04, 0.0823, 0.8778], ["Ti", "8f", 0.1126, 0.4104, 0.0871], ["Ti", "8f", 0.2237, 0.4189, 0.4127], ["Co", "4e", 0, 0.4201, 0.25], ["Co", "8f", 0.2489, 0.1652, 0.2502], ["N", "4c", 0.25, 0.25, 0], ["N", "8f", 0.0874, 0.2626, 0.4998]], "relaxed_in": "r²SCAN", "starting_structure": "a calculated one from the Open Quantum Materials Database"}, "ground_state": {"method": "r²SCAN", "program": "our DFT code", "energy_above_hull_meV_per_atom": 138, "magnetic_order": "antiferromagnetic"}, "notes_on_the_results": {"notes": ["Within 1.5 eV of the Fermi level the density of states, per eV and atom and averaged over about 0.1 eV, is highest (1.23) at the lower end of that range. Within 1.5 eV of the Fermi level it is lowest (0.47) at −0.85 eV."]}, "run_times": {"this_property": ["Our DFT code, r²SCAN single point with density of states (24 atoms, 8×8×8 k-mesh, 15×15×15 k-mesh for the density of states, spin-polarised): 41 min on 16 vCPUs (Intel Xeon)."]}}